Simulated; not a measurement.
{"formula": "MgCr2O7", "space_group": "P2_1", "property": "Bader charges", "method": {"name": "r²SCAN, with Bader's analysis of the density", "program": "our DFT code", "known_error": "In our tests on over 100 crystals, our DFT code's and VASP's mean charges of an element differed by 0.01 e in the median, and by about 0.3 e at most, in perchlorates, where our DFT code's match a calculation with all the electrons."}, "notes": ["Sites are numbered by element in the order of the structure's list, and are given only where an element's atoms differ by 0.05 e or more.", "A Bader charge is not an oxidation state: in a salt it's usually smaller, and in an alloy it also counts how the atoms share the space.", "Our own script averages the atoms' charges, and gives any maximum of the density on a bond between two like atoms of a non-metal or metalloid to those atoms.", "The remaining notes are on the crystal's structure and ground state.", "In a chromate or an alkali metal's vanadate, the gap in r²SCAN can be too wide, as four were by 15 to 23% in our tests."], "caution": "The crystal's structure or ground state is in some doubt; see the notes after the results.", "structure": {"cell": {"a": 6.669, "b": 6.744, "c": 6.56, "beta": 103.74}, "sites": [["Mg", "2a", 0.0299, 0, 0.1471], ["Cr", "2a", 0.0828, 0.5017, 0.348], ["Cr", "2a", 0.4384, 0.5818, 0.7591], ["O", "2a", 0.0316, 0.6904, 0.1894], ["O", "2a", 0.0592, -0.0009, 0.4865], ["O", "2a", 0.2784, 0.498, 0.8899], ["O", "2a", 0.0477, 0.3064, 0.1996], ["O", "2a", 0.3334, 0.5097, 0.4933], ["O", "2a", 0.4433, 0.8136, 0.7669], ["O", "2a", 0.3317, 0.9881, 0.1595]], "relaxed_in": "r²SCAN", "starting_structure": "a calculated one from the Materials Project"}, "values": {"mean_charges_e": {"Mg": 1.79, "Cr": 2.21, "O": -0.89}, "charges_of_unlike_sites_e": {"O1": -0.96, "O2": -0.85, "O3": -0.93, "O4": -0.94, "O5": -0.94, "O6": -0.65, "O7": -0.95}, "mean_basin_volumes_Å3": {"Mg": 4.9, "Cr": 7.3, "O": 16.8}}, "ground_state": {"method": "r²SCAN", "program": "our DFT code", "energy_above_hull_meV_per_atom": 54, "magnetic_order": "none"}, "notes_on_the_results": {"notes": ["The basins leave out 4% of the cell, where the density is under 0.001 electrons per bohr³.", "The remaining notes are on the crystal's structure and ground state.", "The crystal's relaxation moved far from the starting structure.", "The crystal lies 54 meV per atom above another structure of this formula, one from our own calculations in space group R-3."]}, "run_times": {"this_property": ["Our DFT code, r²SCAN single point with Bader charges (20 atoms, 144 k-points): 43 s on 16 vCPUs (Intel Xeon)."]}}